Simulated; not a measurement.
{"formula": "C6H15Cl3N3P3", "space_group": "P-1", "property": "refractive index and optical absorption", "method": {"name": "r²SCAN+rVV10 by independent particles, moved to HSE06's gap, without excitons, local fields, phonons or spin–orbit coupling", "program": "dft", "known_error": "In our tests on three crystals of molecules or rare-gas atoms the refractive index was 6 to 9% too high, partly because their relaxed cells are denser than the measured ones."}, "notes": ["Local fields, which are strong in a molecule or a molecular ion, would lower the index most along its bonds, and can halve the birefringence.", "The onsets rest on HSE06's gap, which is too narrow in such crystals, and leave out excitons, which lower a real edge and so take back much of that error, or reverse it. In our two tests, that gap lay 0.3 and 0.4 eV above the measured edge of absorption.", "Coordinates of k are in the reciprocal axes of the conventional cell.", "The remaining notes are on the crystal's structure and ground state.", "In a crystal of molecules, the gap in r²SCAN+rVV10 was typically 35 to 45% narrower than by G₀W₀ in our tests."], "structure": {"cell": {"a": 5.517, "b": 10.19, "c": 12.242, "alpha": 89, "beta": 81.53, "gamma": 79.09}, "sites": [["C", "2i", 0.0057, 0.1248, 0.3292], ["C", "2i", 0.2327, 0.015, 0.3322], ["C", "2i", 0.2672, 0.5018, 0.3607], ["C", "2i", 0.3218, 0.7299, 0.9746], ["C", "2i", 0.428, 0.2424, 0.0792], ["C", "2i", 0.4684, 0.5726, 0.6372], ["H", "2i", 0.0181, 0.8454, 0.7553], ["H", "2i", 0.0294, 0.2122, 0.3739], ["H", "2i", 0.1649, 0.9066, 0.6316], ["H", "2i", 0.1517, 0.4388, 0.3293], ["H", "2i", 0.1669, 0.7986, 0.9458], ["H", "2i", 0.1763, 0.5323, 0.4443], ["H", "2i", 0.2619, 0.9925, 0.4175], ["H", "2i", 0.301, 0.629, 0.9538], ["H", "2i", 0.2755, 0.3135, 0.0518], ["H", "2i", 0.3566, 0.506, 0.6088], ["H", "2i", 0.4024, 0.0455, 0.2907], ["H", "2i", 0.3791, 0.6091, 0.7194], ["H", "2i", 0.4143, 0.2515, 0.1689], ["H", "2i", 0.4067, 0.1415, 0.06], ["H", "2i", 0.4698, 0.6575, 0.5816], ["P", "2i", 0.1789, 0.7647, 0.3719], ["P", "2i", 0.2017, 0.9001, 0.1428], ["P", "2i", 0.2755, 0.5912, 0.1569], ["N", "2i", 0.2136, 0.8865, 0.2801], ["N", "2i", 0.2568, 0.6253, 0.2929], ["N", "2i", 0.2893, 0.7401, 0.0979], ["Cl", "2i", 0.1038, 0.4311, 0.8522], ["Cl", "2i", 0.1926, 0.0675, 0.8647], ["Cl", "2i", 0.2279, 0.2172, 0.5895]], "relaxed_in": "r²SCAN+rVV10", "starting_structure": "a measured one from the Crystallography Open Database"}, "values": {"refractive_index_at_long_wavelengths": 1.79, "electronic_permittivity": 3.19, "refractive_index_at_589_nm": 1.83, "refractive_index_at_589_nm_by_polarisation": {"at 36° from c": 1.77, "at 37° from b": 1.78, "along a": 1.93}, "birefringence_at_long_wavelengths": 0.129, "birefringence_at_589_nm": 0.159, "abbe_number": 25, "onset_of_direct_absorption_at_1_per_μm_eV": 4.18, "onset_above_band_gap_eV": 0.0, "onset_of_direct_absorption_at_10_per_μm_eV": 4.22, "direct_absorption_at_589_nm_per_μm": 0, "efficiency_of_an_ideal_solar_cell_0.5_μm_thick_by_direct_absorption_percent": 0.0}, "ground_state": {"method": "r²SCAN+rVV10", "program": "dft", "energy_above_hull_meV_per_atom": 174, "magnetic_order": "none"}, "notes_on_the_results": {"notes": ["Every transition is moved up by 0.80 eV, which makes the least direct gap 4.18 eV, as in HSE06. That is also its band gap.", "The transition across r²SCAN+rVV10's least direct gap, at the zone-boundary point k = (0.5, 0.5, 0), is allowed: its Kane energy 2|p|²/m is 1.70 eV, as a mean over polarisations.", "Some polarisation reaches 1 per μm at 4.18 eV, and at 4.46 eV all of them do, a spread of 0.28 eV. The first polarisation lies perpendicular to the bc plane and the last at 26° from b, 86° apart.", "Up to 11 eV, the mean ε₂, smoothed by 0.1 eV, has peaks of 1.9 at 4.6 eV, 1.8 at 5.7 eV, 2.3 at 6.7 eV and 1.7 at 7.8 eV.", "The remaining notes are on the crystal's structure and ground state.", "Its volume ends 6% smaller than in the measured structure from which it began. The calculation leaves out thermal and zero-point expansion."]}, "run_times": {"this_property": ["HSE06 single point with band energies (60 atoms, 12 k-points, bands at 4 k-points): 43 s on 32 vCPUs (Intel Xeon).", "r²SCAN+rVV10 single point with independent-particle optics (60 atoms, 30 k-points, 245 bands, k·p interpolation between the k-points): 31 s on 16 vCPUs (AMD EPYC).", "r²SCAN+rVV10 single point with independent-particle optics (60 atoms, 30 k-points, 1 k-point for the optics, 87 empty bands): 63 s on 16 vCPUs (Intel Xeon).", "Together these used 48 vCPU-minutes."]}}